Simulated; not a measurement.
{"material": "amorphous Al₀.₈Nb₀.₂O₁.₇ on GaN", "family": "amorphous insulators on GaN and silicon carbide", "design": {"channel": "GaN", "host": "Al", "guest": "Nb", "share": 0.2, "nitrogen": 0}, "what": "one cell of amorphous Al₀.₈Nb₀.₂O₁.₇", "formula": "Al35Nb9O75", "method": "Quenched from the melt with the learned potential PET-MAD, which also gave the vibrations, and relaxed with its cell in r²SCAN (our DFT code). The gap with vibrations is from one snapshot, so its difference from the gap at rest is noisy. A gap is at Γ. It passes over one filled level for every 20 anions, and up to as many empty ones that are spread over fewer than ten atoms. Our DFT code is version 0.2.0, and VASP is version 6.6.1, in our patched build r10. PET-MAD gives forces in two ways, as the gradient of its energy and by a quicker direct prediction, which needn't agree with it. This cell was quenched with the gradient, and the glasses in the method's own check against measurements with the direct forces. The optical permittivity is from r²SCAN in VASP.", "check_against_measurements": {"summary": "Barriers for holes were compared with 18 photoemission values from three groups, mostly of simple oxides on GaN. A change of insulator within one group's values was 0.63 eV off, against 1.03 eV for predicting no change, but among the metal oxides alone it was hardly better than predicting no change. Barriers for electrons failed the same check (1.6 eV off, no better than no change), and oxynitrides, the interface's own dipole and the other properties are unchecked.", "properties": {"barrier for holes": {"bar": "missed, with an error in a change of 0.63 eV, where 0.5 was allowed and predicting no change gives 1.03", "least_change_taken_as_resolved": "0.65 eV"}}, "failed": {"barrier for electrons": "an error in a change of 1.63 eV, against a bar of 0.50 and 1.60 for predicting no change"}}, "known_limit": "Against 12 measured cases on GaN and SiC, ten of this method's conduction edges were within about 0.8 eV, as often high as low. MgO's was about 3 eV too low, and that of an oxide of Al and Ti 1.5 eV too high. So a change in the barrier for electrons between insulators was no better than predicting none.", "caveats": ["By our own rule, a cell is partly crystallised if its cations' strongest Bragg peak is over half a perfect crystal's. Glassy ones have 0.15 to 0.4 of it, and some lie between.", "The hybrid's gaps of these glasses can miss those of real films by about 2 eV either way. Silica's is 9.9 eV against a measured 8.9 (Afanas'ev and Stesmans, 2000), and MgO's barriers on GaN are 2.3 eV for holes and 0.1 for electrons, against a measured 1.2 and 2.8 (Supardan and colleagues, 2019)."], "quench_ps": 14.4, "partly_crystallised": false, "density_g_cm3": 2.934, "optical_permittivity_zz": 2.731, "gap_ev": {"r2scan": 4.249, "hse06": 5.421, "dielectric_dependent_pbe0": 7.356, "dielectric_dependent_pbe0_with_vibrations": 6.859}, "cations": {"Al": {"anions_around": 4.486, "median_bond_angstrom": 1.8}, "Nb": {"anions_around": 5.0, "median_bond_angstrom": 1.885}}, "largest_force_left_ev_angstrom": 0.05, "structure_from_learned_potential": {"lattice_angstrom": [[12.023, 0.0, 0.0], [0.0, 12.023, 0.0], [0.0, 0.0, 12.023]], "sites_fractional": [["O", 0.6456, 0.2781, 0.8874], ["O", 0.8451, 0.4442, 0.8381], ["O", 0.4975, 0.8785, 0.7701], ["O", 0.6243, 0.5016, 0.4908], ["O", 0.8279, 0.3526, 0.0303], ["O", 0.7685, 0.0119, 0.2398], ["O", 0.2495, 0.3823, 0.8723], ["Nb", 0.1232, 0.2157, 0.622], ["O", 0.6584, 0.5061, 0.9101], ["O", 0.2133, 0.3348, 0.6405], ["O", 0.288, 0.5454, 0.7049], ["O", 0.5865, 0.5738, 0.2837], ["O", 0.164, 0.1649, 0.8116], ["O", 0.6401, 0.9749, 0.4235], ["Al", 0.2105, 0.4354, 0.7453], ["O", 0.2395, 0.5192, 0.0806], ["Al", 0.4243, 0.5872, 0.7587], ["Al", 0.6134, 0.4415, 0.6239], ["O", 0.9973, 0.8075, 0.9271], ["Nb", 0.0393, 0.067, 0.1201], ["O", 0.8528, 0.8923, 0.4238], ["Al", 0.5082, 0.5086, 0.3993], ["Nb", 0.3803, 0.2674, 0.3829], ["Al", 0.3723, 0.0615, 0.5946], ["Al", 0.7367, 0.3829, 0.9262], ["O", 0.138, 0.1218, 0.2261], ["Al", 0.78, 0.0052, 0.3881], ["O", 0.9846, 0.2052, 0.6961], ["O", 0.4181, 0.8732, 0.0587], ["Al", 0.0417, 0.8219, 0.0667], ["Al", 0.0601, 0.6084, 0.4252], ["Al", 0.7535, 0.5546, 0.8008], ["O", 0.6512, 0.8766, 0.0959], ["O", 0.3278, 0.9531, 0.6931], ["Nb", 0.5091, 0.92, 0.3809], ["O", 0.7828, 0.6398, 0.4168], ["Al", 0.7976, 0.0113, 0.8668], ["O", 0.366, 0.5582, 0.4639], ["O", 0.6254, 0.2945, 0.6597], ["O", 0.9375, 0.9128, 0.125], ["Al", 0.4394, 0.0061, 0.8158], ["O", 0.1073, 0.9425, 0.7567], ["Al", 0.0307, 0.5834, 0.6436], ["O", 0.8166, 0.1329, 0.4474], ["O", 0.3742, 0.2213, 0.2304], ["Al", 0.5275, 0.5673, 0.9559], ["O", 0.7381, 0.1036, 0.765], ["O", 0.0013, 0.7209, 0.3672], ["O", 0.7385, 0.2585, 0.2064], ["Al", 0.1805, 0.2661, 0.9332], ["Al", 0.4557, 0.1056, 0.1742], ["O", 0.3892, 0.1522, 0.4832], ["Al", 0.0015, 0.932, 0.8434], ["Al", 0.5245, 0.8013, 0.1247], ["O", 0.0345, 0.3069, 0.902], ["O", 0.309, 0.0012, 0.8886], ["O", 0.9609, 0.6713, 0.728], ["O", 0.4657, 0.11, 0.7049], ["Al", 0.4171, 0.8451, 0.6526], ["O", 0.129, 0.15, 0.0205], ["O", 0.2693, 0.2997, 0.0499], ["Al", 0.7482, 0.1262, 0.1427], ["Al", 0.491, 0.5443, 0.1724], ["O", 0.5162, 0.8056, 0.2765], ["O", 0.8685, 0.8967, 0.7923], ["O", 0.1515, 0.9232, 0.0618], ["O", 0.0326, 0.5365, 0.9651], ["Al", 0.278, 0.4998, 0.3542], ["Al", 0.7259, 0.6201, 0.2826], ["O", 0.1481, 0.6228, 0.5515], ["O", 0.26, 0.3576, 0.3965], ["O", 0.9143, 0.1461, 0.1359], ["O", 0.9275, 0.301, 0.3115], ["O", 0.68, 0.9148, 0.8858], ["Nb", 0.6376, 0.7905, 0.7928], ["O", 0.9488, 0.0616, 0.8952], ["Al", 0.9009, 0.754, 0.823], ["O", 0.148, 0.5493, 0.3239], ["Al", 0.2987, 0.9511, 0.0281], ["O", 0.5879, 0.097, 0.1211], ["O", 0.0671, 0.4741, 0.7399], ["Nb", 0.8969, 0.2622, 0.4514], ["O", 0.3927, 0.5443, 0.8982], ["O", 0.785, 0.7543, 0.2415], ["O", 0.7705, 0.6924, 0.8468], ["Nb", 0.091, 0.5457, 0.1087], ["O", 0.5032, 0.4875, 0.6962], ["Al", 0.0128, 0.1778, 0.8357], ["O", 0.7382, 0.5245, 0.6603], ["O", 0.5293, 0.6587, 0.0817], ["Al", 0.2937, 0.6141, 0.578], ["O", 0.7573, 0.0615, 0.0058], ["Al", 0.62, 0.0014, 0.0037], ["O", 0.0524, 0.2365, 0.487], ["O", 0.3879, 0.707, 0.6458], ["O", 0.9533, 0.5483, 0.5228], ["O", 0.4974, 0.3571, 0.4036], ["O", 0.6618, 0.7897, 0.651], ["O", 0.5376, 0.0731, 0.8996], ["O", 0.4754, 0.4553, 0.0577], ["Al", 0.9891, 0.4421, 0.8642], ["Al", 0.3322, 0.4399, 0.9937], ["Al", 0.8675, 0.7608, 0.3776], ["Al", 0.7875, 0.8834, 0.1668], ["O", 0.3956, 0.5036, 0.2711], ["Al", 0.2188, 0.0252, 0.7685], ["O", 0.3344, 0.0734, 0.0997], ["O", 0.2239, 0.0971, 0.6176], ["Nb", 0.6109, 0.1868, 0.769], ["O", 0.7877, 0.5049, 0.2174], ["O", 0.0632, 0.6964, 0.1302], ["O", 0.5394, 0.6694, 0.8338], ["Nb", 0.848, 0.3693, 0.1818], ["Al", 0.2476, 0.1855, 0.1391], ["O", 0.0036, 0.4285, 0.1622], ["O", 0.4297, 0.9207, 0.5231], ["Al", 0.7931, 0.5293, 0.5177], ["O", 0.4482, 0.0275, 0.2973], ["O", 0.8146, 0.3798, 0.5008]]}, "structure_after_r2scan": {"lattice_angstrom": [[11.141, -0.393, -0.329], [-0.393, 12.155, 0.094], [-0.329, 0.094, 12.48]], "sites_fractional": [["O", 0.5874, 0.3027, 0.8809], ["O", 0.8183, 0.4154, 0.8439], ["O", 0.531, 0.8921, 0.7765], ["O", 0.6293, 0.5144, 0.4953], ["O", 0.767, 0.3284, 0.063], ["O", 0.7935, 0.0093, 0.2548], ["O", 0.2653, 0.3793, 0.8606], ["Nb", 0.1016, 0.1951, 0.6087], ["O", 0.6724, 0.5221, 0.936], ["O", 0.2106, 0.3126, 0.632], ["O", 0.3402, 0.5059, 0.6855], ["O", 0.5993, 0.5652, 0.2785], ["O", 0.1832, 0.1643, 0.8125], ["O", 0.6205, 0.9658, 0.4018], ["Al", 0.2265, 0.4146, 0.7292], ["O", 0.2477, 0.5364, 0.0499], ["Al", 0.456, 0.5965, 0.7652], ["Al", 0.6298, 0.4517, 0.6202], ["O", 0.9726, 0.8167, 0.9114], ["Nb", 0.024, 0.0721, 0.1057], ["O", 0.8484, 0.8877, 0.4438], ["Al", 0.5159, 0.504, 0.3911], ["Nb", 0.3689, 0.2605, 0.3968], ["Al", 0.3533, 0.0435, 0.6014], ["Al", 0.7085, 0.3846, 0.9459], ["O", 0.138, 0.12, 0.2092], ["Al", 0.7788, 0.9975, 0.3965], ["O", 0.9735, 0.1887, 0.6934], ["O", 0.4334, 0.907, 0.0731], ["Al", 0.0313, 0.8278, 0.0446], ["Al", 0.0756, 0.6184, 0.4314], ["Al", 0.7339, 0.5353, 0.794], ["O", 0.648, 0.8753, 0.115], ["O", 0.3285, 0.9369, 0.706], ["Nb", 0.4721, 0.9072, 0.3841], ["O", 0.8005, 0.637, 0.413], ["Al", 0.7356, 0.0592, 0.9072], ["O", 0.3853, 0.5551, 0.4583], ["O", 0.6003, 0.3099, 0.645], ["O", 0.9318, 0.9147, 0.1112], ["Al", 0.4442, 0.993, 0.8221], ["O", 0.05, 0.9948, 0.7915], ["Al", 0.0565, 0.5774, 0.6399], ["O", 0.7979, 0.1293, 0.4477], ["O", 0.3636, 0.2221, 0.246], ["Al", 0.5432, 0.5914, 0.967], ["O", 0.7192, 0.1416, 0.7865], ["O", 0.0312, 0.7438, 0.3921], ["O", 0.7684, 0.2504, 0.2631], ["Al", 0.1856, 0.2641, 0.9202], ["Al", 0.4374, 0.1052, 0.2061], ["O", 0.3736, 0.1451, 0.4976], ["Al", 0.9128, 0.9361, 0.8415], ["Al", 0.5113, 0.8014, 0.1424], ["O", 0.0301, 0.2901, 0.8809], ["O", 0.3062, 0.9895, 0.89], ["O", 0.0378, 0.6814, 0.7229], ["O", 0.4521, 0.1111, 0.7202], ["Al", 0.455, 0.8395, 0.6579], ["O", 0.125, 0.1504, 0.0105], ["O", 0.2698, 0.3133, 0.0428], ["Al", 0.7522, 0.1314, 0.1746], ["Al", 0.4844, 0.5431, 0.1728], ["O", 0.4777, 0.7963, 0.2814], ["O", 0.8551, 0.8495, 0.7312], ["O", 0.1513, 0.9272, 0.0601], ["O", 0.025, 0.5314, 0.9182], ["Al", 0.2728, 0.4943, 0.3576], ["Al", 0.7498, 0.6187, 0.279], ["O", 0.1777, 0.6151, 0.5522], ["O", 0.2504, 0.3538, 0.4044], ["O", 0.9143, 0.1675, 0.1379], ["O", 0.9706, 0.3389, 0.3047], ["O", 0.7468, 0.9184, 0.876], ["Nb", 0.6818, 0.801, 0.7746], ["O", 0.9054, 0.071, 0.9071], ["Al", 0.9342, 0.7382, 0.7903], ["O", 0.1432, 0.5541, 0.3316], ["Al", 0.2973, 0.9694, 0.028], ["O", 0.5817, 0.0963, 0.1714], ["O", 0.0738, 0.4576, 0.7239], ["Nb", 0.8705, 0.2649, 0.4074], ["O", 0.4064, 0.5549, 0.8921], ["O", 0.8027, 0.7592, 0.2501], ["O", 0.7926, 0.6703, 0.8078], ["Nb", 0.0874, 0.5534, 0.0546], ["O", 0.5803, 0.5207, 0.7295], ["Al", 0.0159, 0.1442, 0.8273], ["O", 0.7812, 0.505, 0.6528], ["O", 0.5147, 0.6678, 0.0919], ["Al", 0.3284, 0.599, 0.5777], ["O", 0.7324, 0.0674, 0.0464], ["Al", 0.5816, 0.0012, 0.0571], ["O", 0.0258, 0.2198, 0.4767], ["O", 0.4032, 0.6998, 0.6625], ["O", 0.9685, 0.55, 0.5211], ["O", 0.5016, 0.3528, 0.4086], ["O", 0.6164, 0.7961, 0.6377], ["O", 0.5554, 0.0473, 0.9206], ["O", 0.4835, 0.4648, 0.0581], ["Al", 0.9781, 0.4161, 0.8346], ["Al", 0.3406, 0.4454, 0.9802], ["Al", 0.884, 0.7685, 0.3908], ["Al", 0.7941, 0.8862, 0.1782], ["O", 0.3887, 0.4944, 0.2699], ["Al", 0.2041, 0.0185, 0.7736], ["O", 0.3403, 0.0947, 0.092], ["O", 0.1976, 0.0694, 0.6244], ["Nb", 0.5854, 0.217, 0.7609], ["O", 0.8169, 0.5119, 0.2154], ["O", 0.0533, 0.695, 0.0921], ["O", 0.5692, 0.6942, 0.8503], ["Nb", 0.8693, 0.3766, 0.1834], ["Al", 0.2459, 0.1991, 0.1281], ["O", 0.0121, 0.4247, 0.1134], ["O", 0.4195, 0.9162, 0.5324], ["Al", 0.8074, 0.5253, 0.5106], ["O", 0.3951, 0.0107, 0.3067], ["O", 0.808, 0.38, 0.4696]]}, "run_times": ["r²SCAN and HSE06 on the channel's crystal in our DFT code (4 atoms): 11 s on 16 vCPUs (Intel Xeon).", "melt and quench of the insulator on the channel with PET-MAD, 10 runs (301 atoms): 897 to 3,770 s each on 16 vCPUs (AMD EPYC, Intel Xeon).", "r²SCAN relaxation of the stack in our DFT code, 10 runs (391 atoms): 380 to 1,003 s each on 16 vCPUs (AMD EPYC, Intel Xeon).", "melt, quench and vibrations of the glass with PET-MAD, on its energy's gradient, 6 runs (119 atoms): 3,544 to 3,651 s each on 4 vCPUs (AMD EPYC).", "r²SCAN relaxation of the glass in our DFT code, 6 runs (119 atoms): 102 to 471 s each on 16 vCPUs (AMD EPYC, Intel Xeon).", "levels of the glass in our DFT code, once with HSE06 and twice with dielectric-dependent PBE0, 6 runs (119 atoms): 171 to 263 s each on 16 vCPUs (AMD EPYC)."]}